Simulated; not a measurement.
{"formula": "CaLaPdGe2", "space_group": "C2/m", "property": "relaxed structure and formation energy", "method": {"name": "r²SCAN", "program": "dft", "known_error": "On alloys and other crystals with few anions or none in our tests, it missed measured formation enthalpies by 0.05 eV per atom and volumes by 1.5% on average. Its competing phases and elements may have used any of our builds. Put on one zero, their energies agreed within 0.13 meV per atom in nine of ten, but about one magnetic run in fifty ended in another state."}, "notes": ["A learned potential took the relaxation's first steps, and DFT finished it. No distortion of lower symmetry was looked for, except any that an order of spins or orbitals brings, so the crystal may be unstable against one.", "The hull is built from a list of measured and predicted phases of these elements, in the same method. Most of those were relaxed by a learned potential and then loosely by DFT, which in a few left the potential's cell as it was.", "In our tests the cohesive energies of 22 transition metals missed by 0.4 eV per atom on average, and a compound carries its elements' errors in proportion.", "The states at the Fermi level are averaged over about 0.1 eV.", "A label such as Ge1 counts that element's sites, in the structure's order."], "values": {"formation_energy_eV_per_atom": -0.861, "energy_above_hull_meV_per_atom": 63, "cohesive_energy_eV_per_atom": 4.44, "band_gap_eV": 0.0, "states_at_fermi_level_per_eV_per_atom": 0.41, "unenhanced_sommerfeld_coefficient_mJ_per_K2_per_mol_of_atoms": 0.96, "density_g_per_cm3": 6.21, "volume_Å3_per_atom": 23.03, "magnetic_order": "none", "dimensions_of_bonding": 3, "is_polar": false, "nearest_neighbours_Å": {"Ge–Ge": 2.57, "Pd–Ge": 2.58, "Ca–Ge": 3.07, "La–Ge": 3.11}, "neighbours": {"Ca": "7 Ge at 3.07 to 3.31 Å, 4 Pd (1 at 3.14, 2 at 3.15 and 1 at 3.19 Å), 3 La (1 at 3.65 and 2 at 3.94 Å) and 1 Ca at 3.76 Å", "La": "6 Ge (1 at 3.11, 3 at 3.16 and 2 at 3.22 Å), 2 Pd at 3.24 Å, 3 Ca (1 at 3.65 and 2 at 3.94 Å) and 3 La (1 at 3.72 and 2 at 3.95 Å)", "Pd": "4 Ge (2 at 2.58, 1 at 2.69 and 1 at 2.95 Å), 4 Ca (1 at 3.14, 2 at 3.15 and 1 at 3.19 Å) and 2 La at 3.24 Å", "Ge1": "1 Ge at 2.57 Å, 3 Pd (2 at 2.58 and 1 at 2.95 Å), 5 Ca (2 at 3.07, 1 at 3.29 and 2 at 3.31 Å) and 1 La at 3.11 Å", "Ge2": "1 Ge at 2.61 Å, 1 Pd at 2.69 Å (Ge–Ge–Pd 113°), 5 La (3 at 3.16 and 2 at 3.22 Å) and 2 Ca at 3.19 Å"}, "shortest_distances_of_other_pairs_Å": {"Pd–Pd": 3.85}, "lowest_mixture_of_other_formulas": [{"formula": "La2PdGe3", "space_group": "Fmmm", "share_of_atoms": 0.4, "formation_energy_eV_per_atom": -0.979, "structure_is_from": "Alexandria"}, {"formula": "Ca3Pd2Ge2", "space_group": "Pbcm", "share_of_atoms": 0.35, "formation_energy_eV_per_atom": -0.836, "structure_is_from": "Alexandria"}, {"formula": "Ca3La2Ge4", "space_group": "P2_1/c", "share_of_atoms": 0.15, "formation_energy_eV_per_atom": -0.897, "structure_is_from": "Alexandria"}, {"formula": "LaPdGe", "space_group": "Pnma", "share_of_atoms": 0.1, "formation_energy_eV_per_atom": -1.019, "structure_is_by_analogy": true}], "energy_above_that_mixture_meV_per_atom": 59}, "structure": {"cell": {"a": 10.791, "b": 4.473, "c": 10.821, "beta": 118.11}, "sites": [["Ca", "4i", 0.0256, 0, 0.3396], ["La", "4i", 0.1936, 0, 0.1153], ["Pd", "4i", 0.2652, 0, 0.6512], ["Ge", "4i", 0.3651, 0, 0.4401], ["Ge", "4i", 0.4859, 0, 0.1133]], "relaxed_in": "r²SCAN", "before_relaxation": {"source": "a calculated one from the Open Quantum Materials Database", "space_group": "C2/m", "cell": {"a": 10.851, "b": 4.495, "c": 10.725, "beta": 117.88}, "sites": [["Ca", "4i", 0.0142, 0, 0.3342], ["La", "4i", 0.1898, 0, 0.114], ["Pd", "4i", 0.27, 0, 0.6449], ["Ge", "4i", 0.3626, 0, 0.442], ["Ge", "4i", 0.4835, 0, 0.1145]]}}, "notes_on_the_results": {"notes": ["The formation energy is relative to fcc Ca, double hcp La, fcc Pd (ferromagnetic in r²SCAN, unlike the real metal; the moments lower that metal by about 10 meV per Pd atom) and diamond Ge.", "The crystal lies 63 meV per atom above another structure of this formula, one from OQMD in space group C2/m too but with its atoms arranged differently. That structure has a formation energy of −0.925 eV per atom and 23.7 Å³ per atom, and is listed with 10 atoms in its primitive cell. On its own mesh of k-points, that structure's gap is zero in r²SCAN.", "No lower state came from starting with parallel or opposed spins."]}, "run_times": {"relaxation_and_ground_state": ["The learned potential PET-MAD, first guess at the structure, which DFT may not use (10 atoms): 9 s on 4 vCPUs (AMD EPYC).", "r²SCAN single point, 4 runs (10 atoms): from 21 s to 29 s (both of those: 192 k-points, light settings) on 4 vCPUs (Intel Xeon), summing to 1.7 min.", "r²SCAN single point, 9 runs: from 9 s (10 atoms, 192 k-points, spin-polarised, light settings) to 55 s (20 atoms, 96 k-points, spin-polarised, light settings) on 16 vCPUs (Intel Xeon), summing to 4.1 min.", "r²SCAN relaxation (10 atoms, 196 k-points, 8 steps): 17 s on 16 vCPUs (Intel Xeon).", "r²SCAN single point with band energies (10 atoms, 240 k-points, bands at 278 k-points): 41 s on 16 vCPUs (Intel Xeon).", "Together these used 89 vCPU-minutes."]}}